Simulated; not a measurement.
{"formula": "La5P4O", "space_group": "I4", "property": "orbital make-up of the electronic states", "method": {"name": "r²SCAN+rVV10, with Löwdin's projections of the states", "program": "our DFT code", "known_error": "In our tests on 61 crystals, our DFT code and VASP agreed within 0.05 eV on a centre and 1 point on a share nine times in ten, but another choice of orbitals often changes a share by 10 to 60% of itself, and typically moves a centre by 0.1 eV, or by 0.3 for an early metal's d and 0.7 for a metal's p."}, "notes": ["Our DFT code projects the states on free atoms' orbitals, made orthogonal by Löwdin's method, and our own script averages over energy, so counts and shares are approximate.", "A shell's centre is the mean energy of the middle 80% of its filled states, over all its element's atoms, and its marks are the means around their 10% and 90% points. Its count includes its share of the bonds, so a formally empty shell has one too.", "What a shell has below the lowest energy that is counted, as in the 2s bands of N, O and F, is left out, so its count can be short.", "Energies are from the Fermi level, and states are counted down to −12 eV. A shell may have gaps between its marks, so its centre is a mean and needn't be a level. Weight in a distant band can pull a mark far out, and the centre too.", "Densities of states are of both spins, and are converged to about 5%, except beside narrow peaks and in dips. Those at the Fermi level are averaged over about 0.1 eV, so beside a steep edge they take in its tail.", "The rest of the states lies in shells that aren't named, such as most elements' outer s, or in no orbital, as between the atoms. Most metals' empty p shells aren't projected on, so their neighbours' counts and shares take in part of that weight.", "The d shell of La is wide enough to take in part of the neighbours' states, so its weight in the filled states and at the Fermi level can be too high.", "The f shell of La is empty in the free atom, so its count is mixed in from other states, and its weight in the filled states and at the Fermi level depends much on the projection."], "values": {"filled_shells": {"La 5d": {"electrons_per_atom": 1.9, "centre_eV": -2.96, "lower_mark_eV": -8.1, "upper_mark_eV": -1.1}, "La 4f": {"electrons_per_atom": 0.2, "centre_eV": -2.22, "lower_mark_eV": -5.5, "upper_mark_eV": -0.9}, "P 3p": {"electrons_per_atom": 3.8, "centre_eV": -2.36, "lower_mark_eV": -3.3, "upper_mark_eV": -1.6}, "O 2p": {"electrons_per_atom": 4.8, "centre_eV": -4.2, "lower_mark_eV": -4.4, "upper_mark_eV": -3.5}}, "states_at_the_fermi_level_per_eV_per_atom": 0.23, "mean_states_per_eV_per_atom_in_ranges_from_the_fermi_level": {"−1.5 to 0 eV": 0.17, "−0.3 to 0 eV": 0.19, "0 to 0.3 eV": 0.28, "0 to 1.5 eV": 0.52}, "shares_at_the_fermi_level_percent": {"La 5d": 74, "P 3p": 11, "La 4f": 9, "O 2p": 1, "the rest": 4}, "states_at_the_fermi_level_per_eV_per_atom_of_its_element": {"La 5d": 0.35, "La 4f": 0.044, "P 3p": 0.063, "O 2p": 0.03}}, "structure": {"cell": {"a": 9.29, "c": 5.978}, "sites": [["La", "2a", 0, 0, 0], ["La", "8c", 0.0962, 0.2896, 0.4483], ["P", "8c", 0.0954, 0.3, 0.9483], ["O", "2a", 0, 0, 0.3888]], "relaxed_in": "r²SCAN+rVV10", "starting_structure": "a calculated one from the Alexandria database"}, "ground_state": {"method": "r²SCAN+rVV10", "program": "our DFT code", "energy_above_hull_meV_per_atom": 50, "magnetic_order": "none"}, "notes_on_the_results": {"notes": ["Within 1.5 eV of the Fermi level the density of states, per eV and atom and averaged over about 0.1 eV, is highest (0.87) at +1.45 eV. Unaveraged, it is under 0.002, as in a gap or a very light band, from about −1.08 to −0.83 eV."]}, "run_times": {"this_property": ["Our DFT code, r²SCAN+rVV10 single point with density of states (10 atoms, 7×7×7 k-mesh, 13×13×13 k-mesh for the density of states): 80 s on 16 vCPUs (AMD EPYC)."]}}